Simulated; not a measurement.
{"formula": "YIr3B", "space_group": "Pm-3m", "property": "orbital make-up of the electronic states", "method": {"name": "r²SCAN, with Löwdin's projections of the states", "program": "our DFT code", "known_error": "In our tests on 61 crystals, our DFT code and VASP agreed within 0.05 eV on a centre and 1 point on a share nine times in ten, but another choice of orbitals often changes a share by 10 to 60% of itself, and typically moves a centre by 0.1 eV, or by 0.3 for an early metal's d and 0.7 for a metal's p."}, "notes": ["Our DFT code projects the states on free atoms' orbitals, made orthogonal by Löwdin's method, and our own script averages over energy, so counts and shares are approximate.", "A shell's centre is the mean energy of the middle 80% of its filled states, over all its element's atoms, and its marks are the means around their 10% and 90% points. Its count includes its share of the bonds, so a formally empty shell has one too.", "Energies are from the Fermi level, and states are counted down to −12 eV, or −17 for Y 4d and B 2p. A shell may have gaps between its marks, so its centre is a mean and needn't be a level. Weight in a distant band can pull a mark far out, and the centre too.", "Densities of states are of both spins, and are converged to about 5%, except beside narrow peaks and in dips. Those at the Fermi level are averaged over about 0.1 eV, so beside a steep edge they take in its tail.", "The rest of the states lies in shells that aren't named, such as most elements' outer s, or in no orbital, as between the atoms. Most metals' empty p shells aren't projected on, so their neighbours' counts and shares take in part of that weight.", "The d shell of Y is wide enough to take in part of the neighbours' states, so its weight in the filled states and at the Fermi level can be too high.", "These states are calculated without spin–orbit coupling, which would split Ir 5d."], "values": {"filled_shells": {"Y 4d": {"electrons_per_atom": 2.1, "centre_eV": -3.34, "lower_mark_eV": -6.1, "upper_mark_eV": -1.4}, "Ir 5d": {"electrons_per_atom": 7.9, "centre_eV": -3.23, "lower_mark_eV": -6.0, "upper_mark_eV": -1.2}, "B 2p": {"electrons_per_atom": 2.6, "centre_eV": -5.63, "lower_mark_eV": -7.8, "upper_mark_eV": -2.3}}, "states_at_the_fermi_level_per_eV_per_atom": 0.47, "mean_states_per_eV_per_atom_in_ranges_from_the_fermi_level": {"−1.5 to 0 eV": 0.5, "−0.3 to 0 eV": 0.44, "0 to 0.3 eV": 0.48, "0 to 1.5 eV": 0.4}, "shares_at_the_fermi_level_percent": {"Ir 5d": 95, "Y 4d": 1, "B 2p": 1, "the rest": 3}, "states_at_the_fermi_level_per_eV_per_atom_of_its_element": {"Y 4d": 0.032, "Ir 5d": 0.74, "B 2p": 0.016}}, "structure": {"cell": {"a": 4.199}, "sites": [["Y", "1a", 0, 0, 0], ["Ir", "3c", 0, 0.5, 0.5], ["B", "1b", 0.5, 0.5, 0.5]], "relaxed_in": "r²SCAN", "starting_structure": "a calculated one, made by putting other elements into a structure from the Materials Project or the Crystallography Open Database and relaxing it with the learned potential PET-OMat"}, "ground_state": {"method": "r²SCAN", "program": "our DFT code", "energy_above_hull_meV_per_atom": 39, "magnetic_order": "none"}, "notes_on_the_results": {"notes": ["Within 1.5 eV of the Fermi level the density of states, per eV and atom and averaged over about 0.1 eV, is highest (1.49) at the lower end of that range. Within 1.5 eV of the Fermi level it is lowest (0.018) at +0.70 eV."]}, "run_times": {"this_property": ["Our DFT code, r²SCAN single point with density of states (5 atoms, 9×9×9 k-mesh, 16×16×16 k-mesh for the density of states): 12 s on 4 vCPUs (AMD EPYC)."]}}